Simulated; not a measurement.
{"formula": "Cu6NbVTe8", "space_group": "P-42m", "property": "point defect", "of": {"defect": "V vacancy"}, "method": {"name": "DD-RSH-CAM supercell at one k-point, with the atoms held where r²SCAN+rVV10 left them after a search in PBEsol, and corrected for its size", "program": "VASP 6.6.1, with our DFT code for the band gap and the permittivities, and pydefect 0.10.1 for the correction"}, "notes": ["Charges from +3 to −5 were calculated, in a supercell of 64 atoms whose images lie 11.8 Å apart. There, at one mean-value k-point, away from Γ, VASP relaxed 53 defect structures with PBEsol, and then, with r²SCAN+rVV10, the best at each charge that the defect held. A relaxation stops, often at its first step in the second functional, once it is predicted to gain under 4 meV more in the first or 8 meV in the second, and that gain is counted. One that runs out of steps may have up to 50 meV left. The size correction (after Kumagai and Oba) uses a static permittivity of 10.5 to 10.6 by axis.", "Each charge's spin was chosen at a k-point that splits degenerate levels, and in PBEsol unless another came close there, so a higher one may be the true one.", "The remaining notes are on the crystal's structure and ground state.", "r²SCAN+rVV10 puts Cu's and Ag's filled d levels too high, so such a compound's gap is typically 0.6 to 1.1 eV too narrow, and can close."], "caution": "Some of these results are doubtful; see the notes after them.", "values": {"host_band_gap_eV": 1.43, "stable_charges": null, "transition_levels": [{"charges": "0/-1", "above_valence_band_eV": null, "below_conduction_band_eV": null}, {"charges": "-1/-2", "above_valence_band_eV": null, "below_conduction_band_eV": null}, {"charges": "-2/-3", "above_valence_band_eV": null, "below_conduction_band_eV": null}]}, "structure": {"cell": {"a": 5.877, "c": 11.739}, "sites": [["Cu", "2e", 0.5, 0, 0], ["Cu", "2f", 0.5, 0, 0.5], ["Cu", "2g", 0, 0, 0.2506], ["Nb", "1a", 0, 0, 0], ["V", "1c", 0, 0, 0.5], ["Te", "4n", 0.252, 0.252, 0.3745], ["Te", "4n", 0.2606, 0.2606, 0.8691]], "relaxed_in": "r²SCAN+rVV10", "starting_structure": "a guess, made by putting other elements into another crystal's structure, and relaxing or resizing it with learned potentials"}, "ground_state": {"method": "r²SCAN+rVV10", "program": "our DFT code", "energy_above_hull_meV_per_atom": 0, "magnetic_order": "none"}, "notes_on_the_results": {"notes": ["VASP then ran DD-RSH-CAM on five of the defect's structures and on the perfect cell, with the atoms held. Those are the states that were stable in r²SCAN or might become so, and the hybrid hasn't tested any other charge. The valence-band top is the perfect cell's highest level, moved by r²SCAN's step from its k-point to the true top, and the gap of 1.4 eV is DD-RSH-CAM's by our DFT code. These values leave out spin–orbit coupling, which narrows the ground state's gap by 0.08 eV. DD-RSH-CAM's share of exact exchange falls from 100% at short range to 10% at long range, which is the inverse of the crystal's electronic permittivity, and is half way between at 0.4 Å. Where a band edge is made of d levels whose shell isn't full, DD-RSH-CAM's gap can be far too wide: by 1 to 3 eV in the monoxides from MnO to NiO (Liu et al., 2020, J. Phys.: Condens. Matter 32, 015502). In our tests it is 0.7 eV too wide in TiO₂, whose shell is empty, and in LiCoO₂, whose cobalt has no moment, it is 6.5 eV where HSE06 gives 4.2. In our tests DD-RSH-CAM gives Cu₂O its measured gap, but makes those of CuCl, CuBr and CuI 0.5 to 0.8 eV too wide.", "A carrier is widely spread in the hybrid. In so small a cell its exchange with itself and the size correction then make its level too deep, so that isn't settled. In our tests such acceptors came out 0.15 to 0.35 eV deeper than measured.", "As the Fermi level rises through the gap, the defect's charge seems to go from 0 to −1, then −2, then −3. (0/−1) isn't settled, and came out 0.34 eV above the valence-band top and 1.09 eV below the conduction-band bottom. (−1/−2) isn't settled, and came out 0.68 eV above the valence-band top and 0.75 eV below the conduction-band bottom. (−2/−3) isn't settled, and came out 0.96 eV above the valence-band top and 0.47 eV below the conduction-band bottom. No positive state was found to be stable in the gap.", "Counting from the valence-band top, the study from r²SCAN+rVV10's energies, in HSE06's gap of 1.4 eV, has (+1/0) at 0.29 eV; (0/−1) at 0.67 eV; (−1/−2) at 1.00 eV. That puts (+1/0) 1.06 eV, (0/−1) 0.68 eV and (−1/−2) 0.35 eV below HSE06's conduction-band bottom. Not all of that study's levels are settled.", "At a charge of −3, with two unpaired electrons and 52% of the atoms' spin on three V, its 4 nearest Te (at first 2.56 Å away) move by under 0.05 Å on average, and its 6 nearest Cu (at first 2.94 Å away) move about 0.05 Å inwards. At a charge of −2, with three unpaired electrons and 48% of the atoms' spin on three V, its 4 nearest Te (at first 2.56 Å away) move about 0.05 Å inwards, and its 6 nearest Cu (at first 2.94 Å away) move by under 0.05 Å on average. At a charge of −1, with two unpaired electrons and 51% of the atoms' spin on three V, its 4 nearest Te (at first 2.56 Å away) move about 0.1 Å inwards, and its 6 nearest Cu (at first 2.94 Å away) move by under 0.05 Å on average. At a charge of 0, with one unpaired electron and 52% of the atoms' spin on three V, its 4 nearest Te (at first 2.56 Å away) move by up to 0.2 Å inwards, and its 6 nearest Cu (at first 2.94 Å away) move by under 0.05 Å on average.", "At a charge of −3, DD-RSH-CAM leaves a force of 1.3 eV/Å, net of any in the perfect cell, on an atom, so that state might gain up to some tenths of an eV by relaxing. At a charge of 0 a carrier has a wide orbital, which in so small a cell gains up to 0.16 eV too much by exchange with itself, so it may be bound that much less.", "At a charge of −3 or above, the vacancy's holes can bond the anions around it in many ways. So further starting structures brought those anions together, or moved one towards the empty site. The most promising new structures, if any, were also relaxed in r²SCAN+rVV10, and count where it finds them clearly lower. A still lower one isn't ruled out. At a charge of 0, −1, −2 and −3 the host's own atoms have taken moments in the hybrid, which the runs without spin lack. That can make it far too stable, so these levels and energies can't be trusted."], "on_the_method": {"known_error": "This sort of defect wasn't checked systematically, but donors' levels deeper than 0.1 eV were 0.4 eV from measured ones on average, and anion vacancies' 0.2 eV."}}, "run_times": {"this_property": ["Our DFT code, r²SCAN DFPT permittivity and Born charges with their ground state (16 atoms, 64 k-points, further k-points of its own for the field's response): 86 s on 16 vCPUs (AMD EPYC).", "Our DFT code, RPA@r²SCAN dielectric matrix at one q-point with its ground state (16 atoms, 2 k-points, 1,691 empty bands, 150 eV screening cutoff): 72 s on 16 vCPUs (Intel Xeon).", "Our DFT code, DD-RSH-CAM single point (16 atoms, 75 k-points): 5.4 min on 16 vCPUs (Intel Xeon).", "Our DFT code, DD-RSH-CAM's screened stand-in single point with band energies (16 atoms, 75 k-points, bands at 5 k-points): 8.5 min on 32 vCPUs (AMD EPYC).", "Our DFT code, r²SCAN single point, 2 runs (16 atoms): 22 s (32 k-points) and 39 s (100 k-points) on 4 vCPUs (AMD EPYC).", "Our DFT code, r²SCAN single point with band energies (16 atoms, 64 k-points, bands at 59 k-points): 23 s on 16 vCPUs (AMD EPYC).", "Our DFT code, r²SCAN single point with band energies, 2 runs (16 atoms): 32 s (64 k-points, bands at 13 k-points) and 33 s (75 k-points, bands at 4 k-points) on 4 vCPUs (AMD EPYC).", "Our DFT code, HSE06 single point with band energies (16 atoms, 75 k-points, bands at 5 k-points): 3.9 min on 32 vCPUs (AMD EPYC).", "Our DFT code, r²SCAN DFPT Γ-point phonons, permittivity and Born charges with their ground state (16 atoms, 64 k-points, further k-points of its own for the field's response): 2.1 min on 16 vCPUs (AMD EPYC).", "pydefect, finite-size charge corrections, 73 runs: 2 to 4 s each on 4 vCPUs, summing to 3.3 min.", "Its runs, timed or not, include those on the perfect crystal, and the semilocal search for the defect's structures."]}}